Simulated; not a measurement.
{"formula": "FeCo4", "space_group": "I4/m", "property": "magnetic moments under pressure", "method": {"name": "r²SCAN, from cells of slightly less and more volume with the shape and atoms relaxed, at 0 K", "program": "dft", "known_error": "In our tests of r²SCAN on three strongly magnetic metals, the net moment's fall with pressure was within 12% of the measured one in two of them, but three times too small in YFe₂, and in 29 crystals whose d ln m/d ln V was 1 or more, another meta-GGA found no magnetic order in half, and typically differed by a factor of two in the rest."}, "notes": ["The remaining notes are on the crystal's structure and ground state.", "r²SCAN puts the magnetic metals Cr, Fe and Co too low in energy beside many of their compounds, so one that has been made can seem unstable, most of all where that element is among its competing phases.", "r²SCAN can give a metal moments that are too large, or that the real one lacks, and can choose the wrong order."], "structure": {"cell": {"a": 6.297, "c": 2.809}, "sites": [["Fe", "2a", 0, 0, 0], ["Co", "8h", 0.2009, 0.3992, 0]], "relaxed_in": "r²SCAN", "starting_structure": "a calculated one from the Alexandria database"}, "values": {"log_moment_slope_with_log_volume": 0.43, "hydrostatic_bulk_modulus_GPa": 201}, "ground_state": {"method": "r²SCAN", "program": "dft", "energy_above_hull_meV_per_atom": 7, "magnetic_order": "ferromagnetic"}, "notes_on_the_results": {"notes": ["With 2% less and more volume (steps of 0.02 in ln V), and the shape and atoms relaxed, in the same magnetic order, the pressure changes by +4.21 and −3.83 GPa, which is a bulk modulus of 201 GPa. Each 1% of volume changes a by 0.32% and c by 0.36%.", "The integral of the spin density's size, which is 2.36 μB per atom, changes by −0.87% when squeezed and by +0.85% when stretched, so d ln m/d ln V is 0.43. The net moment changes by −0.080 and +0.078 μB per formula unit."]}, "run_times": {"this_property": ["r²SCAN relaxation in a fixed cell, 7 runs (5 atoms, 1,536 k-points, spin-polarised): from 10 s (1 step) to 17 s (3 steps) on 16 vCPUs (AMD EPYC), summing to 91 s."]}}